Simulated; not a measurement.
{"formula": "ScZrZnGa", "space_group": "F-43m", "property": "orbital make-up of the electronic states", "method": {"name": "r²SCAN, with Löwdin's projections of the states", "program": "our DFT code", "known_error": "In our tests on 61 crystals, our DFT code and VASP agreed within 0.05 eV on a centre and 1 point on a share nine times in ten, but another choice of orbitals often changes a share by 10 to 60% of itself, and typically moves a centre by 0.1 eV, or by 0.3 for an early metal's d and 0.7 for a metal's p."}, "notes": ["Our DFT code projects the states on free atoms' orbitals, made orthogonal by Löwdin's method, and our own script averages over energy, so counts and shares are approximate.", "A shell's centre is the mean energy of the middle 80% of its filled states, over all its element's atoms, and its marks are the means around their 10% and 90% points. Its count includes its share of the bonds, so a formally empty shell has one too.", "In our tests against measurement (in arXiv:1505.05245 and arXiv:2007.11150), r²SCAN put the d states of Zn and Cd 1.6 to 3.2 eV too high.", "Energies are from the Fermi level, and states are counted down to −17 eV. A shell may have gaps between its marks, so its centre is a mean and needn't be a level. Weight in a distant band can pull a mark far out, and the centre too.", "Densities of states are of both spins, and are converged to about 5%, except beside narrow peaks and in dips. Those at the Fermi level are averaged over about 0.1 eV, so beside a steep edge they take in its tail.", "The rest of the states lies in shells that aren't named, such as most elements' outer s, or in no orbital, as between the atoms. Most metals' empty p shells aren't projected on, so their neighbours' counts and shares take in part of that weight.", "The d shell of Sc is wide enough to take in part of the neighbours' states, so its weight in the filled states and at the Fermi level can be too high."], "values": {"filled_shells": {"Sc 3d": {"electrons_per_atom": 2.0, "centre_eV": -1.69, "lower_mark_eV": -5.4, "upper_mark_eV": -0.3}, "Zr 4d": {"electrons_per_atom": 3.4, "centre_eV": -1.95, "lower_mark_eV": -5.5, "upper_mark_eV": -0.3}, "Zn 3d": {"electrons_per_atom": 9.9, "centre_eV": -7.53, "lower_mark_eV": -7.7, "upper_mark_eV": -7.4}, "Ga 4s": {"electrons_per_atom": 1.2, "centre_eV": -6.84, "lower_mark_eV": -8.1, "upper_mark_eV": -4.3}, "Ga 4p": {"electrons_per_atom": 2.7, "centre_eV": -2.54, "lower_mark_eV": -5.4, "upper_mark_eV": -1.1}}, "states_at_the_fermi_level_per_eV_per_atom": 0.33, "mean_states_per_eV_per_atom_in_ranges_from_the_fermi_level": {"−1.5 to 0 eV": 0.6, "−0.3 to 0 eV": 0.57, "0 to 0.3 eV": 0.24, "0 to 1.5 eV": 0.84}, "shares_at_the_fermi_level_percent": {"Zr 4d": 50, "Sc 3d": 34, "Ga 4p": 4, "Ga 4s": 2, "the rest": 10}, "states_at_the_fermi_level_per_eV_per_atom_of_its_element": {"Sc 3d": 0.45, "Zr 4d": 0.67, "Zn 3d": 0.006, "Ga 4s": 0.023, "Ga 4p": 0.054}}, "structure": {"cell": {"a": 6.65}, "sites": [["Sc", "4a", 0, 0, 0], ["Zr", "4b", 0.5, 0.5, 0.5], ["Zn", "4c", 0.25, 0.25, 0.25], ["Ga", "4d", 0.75, 0.75, 0.75]], "relaxed_in": "r²SCAN", "starting_structure": "a calculated one from the Alexandria database"}, "ground_state": {"method": "r²SCAN", "program": "our DFT code", "energy_above_hull_meV_per_atom": 86, "magnetic_order": "none"}, "notes_on_the_results": {"notes": ["Within 1.5 eV of the Fermi level the density of states, per eV and atom and averaged over about 0.1 eV, is highest (1.27) at +1.35 eV. Within 1.5 eV of the Fermi level it is lowest (0.19) at +0.15 eV."]}, "run_times": {"this_property": ["Our DFT code, r²SCAN single point with density of states (4 atoms, 9×9×9 k-mesh, 17×17×17 k-mesh for the density of states): 13 s on 4 vCPUs (Intel Xeon)."]}}